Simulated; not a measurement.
{"formula": "AgHgVO4", "space_group": "C2", "property": "electronic permittivity and Born charges", "method": {"name": "HSE06 perturbation theory, with the ions held, on the structure from r²SCAN", "program": "dft", "known_error": "In our tests of HSE06 on 19 crystals without moments, the electronic permittivity was typically 2% from the measured one, and at worst 35% too low."}, "notes": ["The indices and the reflectance, at normal incidence, hold well below the gap and above the vibrations, and the polarisability is by Clausius and Mossotti's relation. A single permittivity is a mean over directions, and the single index and the reflectance follow from the mean electronic permittivity. The principal indices are listed lowest first, and the birefringence is their spread.", "Tensors have x along a and y in the plane of a and b, and a Born tensor is that of the atom at its site's listed position, with a row for each direction of the field. An element's sites are numbered in the structure's order.", "The structure's stability wasn't tested in HSE06.", "The values leave out spin–orbit coupling.", "The remaining notes are on the crystal's structure and ground state.", "A real form can lie above another if it is made at high pressure or temperature. DFT can also misrank two forms, as r²SCAN puts rutile above anatase, and hcp Co above bcc.", "r²SCAN puts Cu's and Ag's filled d levels too high, so such a compound's gap is typically 0.8 to 1.5 eV too narrow, and can close."], "caution": "The crystal's structure or ground state is in some doubt; see the notes after the results.", "values": {"electronic_permittivity": 4.52, "refractive_index": 2.13, "principal_refractive_indices": [2.083, 2.1, 2.192], "birefringence": 0.109, "reflectance_below_the_gap": 0.13, "electronic_polarisability_Å3_per_formula_unit": 12.8, "electronic_permittivity_tensor": [[4.42, 0, 0.18], [0, 4.41, 0], [0.18, 0, 4.72]], "born_charges_e": [{"site": "Ag", "mean": 1.34, "tensor": [[1.24, 0.05, 0.01], [0.16, 1.27, 0.02], [-0.03, 0.02, 1.5]]}, {"site": "Hg1", "mean": 2.42, "tensor": [[2.55, 0, 0.82], [0, 1.99, 0], [0.42, 0, 2.71]]}, {"site": "Hg2", "mean": 2.91, "tensor": [[2.87, 0, 0.06], [0, 3.35, 0], [0.48, 0, 2.52]]}, {"site": "V", "mean": 4.31, "tensor": [[4.35, 0.64, -0.32], [0.39, 4.39, -0.51], [0.11, 0.34, 4.2]]}, {"site": "O1", "mean": -1.98, "tensor": [[-1.07, 0.31, -0.27], [0.46, -1.89, 1.31], [-0.68, 1.31, -3.0]]}, {"site": "O2", "mean": -1.95, "tensor": [[-1.84, 0.57, 0.98], [0.43, -1.33, -0.65], [1.26, -0.98, -2.67]]}, {"site": "O3", "mean": -2.24, "tensor": [[-3.81, 0.45, -0.61], [0.52, -1.38, 0.05], [-0.87, 0.21, -1.52]]}, {"site": "O4", "mean": -2.15, "tensor": [[-1.58, -0.93, -0.22], [-0.86, -3.73, -0.33], [-0.24, -0.51, -1.13]]}]}, "structure": {"cell": {"a": 10.321, "b": 5.438, "c": 7.158, "beta": 98.43}, "sites": [["Ag", "4c", 0.1331, 0, 0.2173], ["Hg", "2a", 0, 0.5253, 0], ["Hg", "2b", 0, 0.4858, 0.5], ["V", "4c", 0.187, 0.9894, 0.7283], ["O", "4c", 0.1355, 0.1364, 0.5239], ["O", "4c", 0.117, 0.1157, 0.9029], ["O", "4c", 0.1379, 0.5419, 0.2328], ["O", "4c", 0.1434, 0.6827, 0.7146]], "relaxed_in": "r²SCAN", "starting_structure": "a measured one from the Crystallography Open Database"}, "ground_state": {"method": "r²SCAN", "program": "dft", "energy_above_hull_meV_per_atom": 28, "magnetic_order": "none"}, "notes_on_the_results": {"notes": ["The remaining notes are on the crystal's structure and ground state.", "The crystal lies 28 meV per atom above another structure of this formula, one from our own calculations in space group P-1."]}, "run_times": {"this_property": ["HSE06 single point (14 atoms, 30 k-points): 18 s on 16 vCPUs (AMD EPYC).", "HSE06 DFPT permittivity and Born charges with their ground state (14 atoms, 30 k-points, further k-points of its own for the field's response): 4.5 min on 16 vCPUs (Intel Xeon).", "Together these used 76 vCPU-minutes."]}}